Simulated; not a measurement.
{"formula": "CrPd4", "space_group": "I4/m", "property": "magnetic moments under pressure", "method": {"name": "r²SCAN, from cells of slightly less and more volume with the shape and atoms relaxed, at 0 K", "program": "dft", "known_error": "In our tests of r²SCAN on three strongly magnetic metals, the net moment's fall with pressure was within 12% of the measured one in two of them, but three times too small in YFe₂, and in 29 crystals whose d ln m/d ln V was 1 or more, another meta-GGA found no magnetic order in half, and typically differed by a factor of two in the rest."}, "notes": ["The remaining notes are on the crystal's structure and ground state.", "r²SCAN puts the magnetic metals Cr, Fe and Co too low in energy beside many of their compounds, so one that has been made can seem unstable, most of all where that element is among its competing phases.", "r²SCAN can give a metal moments that are too large, or that the real one lacks, and can choose the wrong order."], "structure": {"cell": {"a": 6.173, "c": 3.873}, "sites": [["Cr", "2a", 0, 0, 0], ["Pd", "8h", 0.2023, 0.4004, 0]], "relaxed_in": "r²SCAN", "starting_structure": "a calculated one, made by putting other elements into a structure from the Materials Project or the Crystallography Open Database and relaxing it with the learned potential PET-OMat"}, "values": {"log_moment_slope_with_log_volume": 0.63, "hydrostatic_bulk_modulus_GPa": 170}, "ground_state": {"method": "r²SCAN", "program": "dft", "energy_above_hull_meV_per_atom": 11, "magnetic_order": "antiferromagnetic"}, "notes_on_the_results": {"notes": ["With 2% less and more volume (steps of 0.02 in ln V), and the shape and atoms relaxed, in the same magnetic order, the pressure changes by +3.59 and −3.22 GPa, which is a bulk modulus of 170 GPa. Each 1% of volume changes a by 0.34% and c by 0.32%.", "The integral of the spin density's size, which is 0.81 μB per atom, changes by −1.28% when squeezed and by +1.24% when stretched, so d ln m/d ln V is 0.63."]}, "run_times": {"this_property": ["r²SCAN relaxation in a fixed cell, 5 runs (10 atoms, 576 k-points, spin-polarised): from 18 s to 26 s (both of those: 3 steps) on 16 vCPUs (AMD EPYC), summing to 1.7 min."]}}